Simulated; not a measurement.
{"formula": "KMgF3", "space_group": "Pm-3m", "property": "point defect", "of": {"defect": "Li on Mg's site"}, "method": {"name": "DD-RSH-CAM supercell at one k-point, with the atoms held where r²SCAN left them after a search in PBEsol, and corrected for its size", "program": "VASP 6.6.1, with our DFT code for the band gap and the permittivities, and pydefect 0.10.1 for the correction", "known_error": "Four deep acceptors' levels were 0.4 to 1.2 eV deeper than measured."}, "notes": ["Charges from +1 to −1 were calculated, in a supercell of 60 atoms whose images lie 9.8 Å apart. There, at one mean-value k-point, away from Γ, VASP relaxed nine defect structures with PBEsol, and then, with r²SCAN, the best at each charge that the defect held. A relaxation stops, often at its first step in the second functional, once it is predicted to gain under 4 meV more in the first or 8 meV in the second, and that gain is counted. One that runs out of steps may have up to 50 meV left. The size correction (after Kumagai and Oba) uses a static permittivity of 6.2.", "Only the nearest neighbours are listed, so longer bonds may be left out.", "In our tests on seven alkali halides, DD-RSH-CAM's gap was within 0.45 eV of the measured one in five, and 0.8 and 1.3 eV too wide in the two fluorides. So this gap may be too wide, and levels may lie nearer one edge or both than is given.", "The remaining notes are on the crystal's structure and ground state.", "The gap of a halide in r²SCAN is typically 25 to 35% too narrow, by our tests."], "structure": {"cell": {"a": 3.981}, "sites": [["K", "1a", 0, 0, 0], ["Mg", "1b", 0.5, 0.5, 0.5], ["F", "3c", 0, 0.5, 0.5]], "relaxed_in": "r²SCAN", "starting_structure": "a measured one from the Crystallography Open Database"}, "values": {"host_band_gap_eV": 14.03, "stable_charges": [0, -1], "further_charges_may_be_stable": true, "transition_levels": [{"charges": "0/-1", "above_valence_band_eV": 4.01, "below_conduction_band_eV": 10.02}]}, "ground_state": {"method": "r²SCAN", "program": "our DFT code", "energy_above_hull_meV_per_atom": 0, "magnetic_order": "none"}, "notes_on_the_results": {"notes": ["VASP then ran DD-RSH-CAM on three of the defect's structures and on the perfect cell, with the atoms held. Those are the states that were stable in r²SCAN or might become so, and the hybrid hasn't tested any other charge. The valence-band top is the perfect cell's highest level, moved by r²SCAN's step from its k-point to the true top, and the gap of 14.0 eV is DD-RSH-CAM's by our DFT code. DD-RSH-CAM's share of exact exchange falls from 100% at short range to 49% at long range, which is the inverse of the crystal's electronic permittivity, and is half way between at 0.3 Å.", "As the Fermi level rises through the gap, the defect's charge goes from 0 to −1. (0/−1) lies 4.01 eV above the valence-band top and 10.02 eV below the conduction-band bottom. No positive state was found to be stable in the gap (but no starting structure put a second hole into the first one's distortion).", "Counting from the valence-band top, the study from r²SCAN's energies, in HSE06's gap of 9.6 eV, has (0/−1) at 2.60 eV. That puts (0/−1) 7.01 eV below HSE06's conduction-band bottom. That study's energy at a charge of 0 isn't plain r²SCAN's, whose self-interaction tends to spread a carrier. The trapped hole's energy is taken from its orbital, as calculated in the same structure without that carrier.", "At a charge of −1, it has 6 F at 2.03 to 2.09 Å, where Mg had 6 F at 1.99 Å. At a charge of 0, with one unpaired electron and 95% of the atoms' spin on one F, it has 6 F at 1.86 to 2.15 Å, where Mg had 6 F at 1.99 Å.", "With self-interaction taken out, the study in r²SCAN traps a hole 2.60 eV from the valence-band top, at a charge of 0. Methods can differ by half an eV or more on such a carrier, even on one structure."]}, "run_times": {"this_property": ["Our DFT code, r²SCAN DFPT permittivity and Born charges with their ground state (5 atoms, 128 k-points, further k-points of its own for the field's response): 8 s on 4 vCPUs (AMD EPYC).", "Our DFT code, RPA@r²SCAN dielectric matrix at one q-point with its ground state (5 atoms, 2×2×2 k-mesh, 566 empty bands, 150 eV screening cutoff): 3 s on 4 vCPUs (AMD EPYC).", "Our DFT code, DD-RSH-CAM single point (5 atoms, 5×5×5 k-mesh): 5 s on 16 vCPUs (AMD EPYC).", "Our DFT code, DD-RSH-CAM's screened stand-in single point with band energies (5 atoms, 5×5×5 k-mesh, bands at 1 k-point): 9 s on 16 vCPUs (AMD EPYC).", "Our DFT code, r²SCAN single point (5 atoms, 128 k-points): 5 s on 4 vCPUs (AMD EPYC).", "Our DFT code, HSE06 single point with band energies (5 atoms, 5×5×5 k-mesh, bands at 1 k-point): 14 s on 16 vCPUs (AMD EPYC).", "Our DFT code, r²SCAN single point with band energies (5 atoms, 250 k-points, bands at 4 k-points): 5 s on 4 vCPUs (AMD EPYC).", "Our DFT code, r²SCAN DFPT Γ-point phonons, permittivity and Born charges with their ground state (5 atoms, 128 k-points, further k-points of its own for the field's response): 13 s on 4 vCPUs (AMD EPYC).", "pydefect, finite-size charge corrections, 17 runs: 2 to 4 s each on 4 vCPUs, summing to 45 s.", "Its runs, timed or not, include those on the perfect crystal, and the semilocal search for the defect's structures."]}}